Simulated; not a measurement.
{"material": "amorphous La₉₀Ba₅Hf₅ oxide", "family": "amorphous high-κ oxides", "design": {"base": "La", "second": "Hf", "second_percent": 5, "third": "Ba", "third_percent": 5, "fourth": null, "fourth_percent": 0, "nitrogen": 0}, "nominal_atomic_percent": {"Ba": 2.0, "Hf": 2.0, "La": 36.0, "O": 60.0}, "method": "One cell of this glass, which learned potentials quenched from the melt and DFT then relaxed. One cell's values scatter about the glass's. Springs kept the hot anions from pairing. So fast a quench leaves more disorder than a real glass has, and the composition may really crystallise or unmix. VASP then calculated the cells in r²SCAN+rVV10 at one k-point, without spin. A cell counts as relaxed if no force is over 0.15 eV/Å. A learned potential proposes how the ions follow a strain or a field, and directions in which it slides are pinned. That can leave one cell's modulus a fifth too high. The moduli are Voigt's averages, an upper bound. Neighbours are counted within 1.32 times the cation's usual distance to its three nearest anions, and their means are over the cations. The mean bond length averages each kind of bond's median. The formation energy is from the elements' crystals and molecules, whose runs had their own cutoff and k-meshes, with no correction. The electrons' responses are plain r²SCAN's. The spectrum is of independent electrons on a finer mesh, with the empty bands raised by HSE06's shift. Tauc's line is fitted where α is 30,000 to 200,000 per cm, and no gap is given where it ends well below the cells' lowest transitions. The index is at 633 nm, from ε∞ in a finite field, with that spectrum's dispersion.", "check_against_measurements": {"summary": "Against measurements on dense films and bulk glasses of oxides and oxynitrides, this method's mean error, and its root-mean-square error in a change, were: density 1% low and 5% (45 cases); Young's modulus 18% low and 21% (29 cases); index 1% high and 3% (34 cases); dielectric constant κ 3% low and 37% (76 cases); Tauc gap 13% low and 23% (31 cases, and 1 with no value). Over amorphous materials of all sorts, they were 1% high and 2% for 50 bond lengths, and 1% high and 13% for 53 coordination numbers. No formation energy or thermal conductivity was compared.", "properties": {"density": {"bar": "met", "least_change_taken_as_resolved": "12%"}, "Young's modulus": {"bar": "missed, with an error in a change of 21% (23% among films), against a bar of 11% and 64% for predicting no change", "least_change_taken_as_resolved": "26%"}, "refractive index": {"bar": "missed, with an error in a change of 4.1% among films, against a bar of 3.5% and 19% for predicting no change", "least_change_taken_as_resolved": "7%"}, "dielectric constant κ": {"bar": "missed, with an error in a change of 37% (45% among films), against a bar of 15% and 90% for predicting no change", "least_change_taken_as_resolved": "57%"}, "Tauc gap": {"bar": "missed, with an error in a change of 23%, against a bar of 9% and 39% for predicting no change", "least_change_taken_as_resolved": "26%"}, "mean bond length": {"bar": "missed, with an error in a change of 2.7% among films, against a bar of 2% and 22% for predicting no change", "least_change_taken_as_resolved": "4%"}, "mean coordination number": {"bar": "missed, with an error in a change of 13% (15% among films), against a bar of 10% and 69% for predicting no change", "least_change_taken_as_resolved": "17%"}}}, "known_limit": "In the comparison with measurements, five of nine films with much La or Zr had a calculated κ of 1.6 to 1.8 times the measured one, though two of LaLuO₃ had a third too little. So a rise in κ that comes from adding either may not be real.", "atoms_in_the_cell": {"Ba": 2, "Hf": 2, "La": 36, "O": 60}, "density_g_per_cm3": 6.333, "youngs_modulus_gpa": 55.503, "mean_coordination": 6.075, "mean_bond_length_angstrom": 2.441, "formation_energy_ev_per_atom": -3.617, "bulk_modulus_gpa": 75.624, "shear_modulus_gpa": 20.144, "failures": [], "structure_from_the_learned_potential": {"cubic_cell_side_angstrom": 12.018, "positions_angstrom": {"Ba": [[10.069, 5.649, 4.67], [3.432, 7.822, 1.586]], "Hf": [[10.183, 2.26, 6.803], [10.601, 2.007, 3.127]], "La": [[2.22, 11.541, 2.668], [1.896, 11.057, 7.32], [0.76, 2.024, 0.536], [1.225, 9.625, 10.926], [4.939, 3.89, 11.889], [6.662, 6.374, 2.673], [5.27, 10.282, 8.661], [7.454, 3.961, 7.866], [4.403, 5.388, 5.636], [8.062, 11.506, 6.51], [1.394, 1.975, 5.19], [6.471, 0.277, 2.348], [11.049, 10.923, 4.779], [3.736, 3.007, 8.484], [11.126, 0.47, 9.264], [9.358, 9.552, 9.923], [1.598, 5.82, 10.908], [1.194, 7.978, 4.57], [0.72, 4.586, 7.083], [6.346, 9.54, 0.185], [7.831, 6.334, 10.654], [3.862, 0.297, 11.422], [11.826, 7.847, 8.067], [7.331, 1.169, 10.16], [10.517, 3.982, 9.845], [8.194, 9.248, 3.537], [4.782, 9.125, 4.887], [7.569, 7.645, 7.007], [1.394, 4.951, 2.489], [8.628, 3.6, 0.701], [4.243, 6.92, 8.963], [7.483, 3.296, 4.525], [10.201, 11.304, 1.122], [4.924, 0.824, 5.892], [10.672, 7.578, 1.183], [4.07, 3.024, 2.94]], "O": [[1.621, 11.631, 0.266], [5.133, 8.325, 10.57], [10.511, 9.563, 2.783], [8.019, 3.794, 10.262], [2.916, 1.374, 7.004], [4.005, 10.696, 6.54], [6.26, 0.308, 7.892], [11.926, 2.21, 10.461], [3.007, 10.99, 9.538], [1.155, 7.601, 0.303], [11.84, 0.263, 2.753], [6.698, 7.789, 4.786], [0.584, 9.303, 6.333], [5.847, 8.446, 2.2], [5.992, 11.361, 10.723], [0.14, 2.264, 7.494], [5.34, 3.283, 6.866], [3.285, 2.223, 0.787], [4.589, 11.267, 1.376], [8.855, 7.039, 2.726], [9.8, 5.518, 11.675], [6.424, 10.984, 4.637], [9.126, 9.547, 5.617], [0.689, 4.361, 0.367], [8.186, 2.08, 6.311], [3.735, 4.905, 10.23], [0.169, 5.468, 9.08], [11.008, 9.526, 11.825], [11.972, 6.641, 3.031], [3.549, 5.192, 1.48], [3.348, 7.084, 4.482], [2.672, 4.036, 4.575], [8.314, 8.377, 11.621], [2.623, 9.491, 3.398], [1.146, 11.76, 5.181], [9.356, 0.592, 3.826], [9.485, 7.508, 8.748], [5.882, 1.837, 3.918], [11.004, 2.861, 5.027], [2.981, 5.064, 7.493], [6.56, 6.04, 8.638], [0.073, 6.495, 6.112], [7.684, 5.233, 5.937], [6.809, 2.05, 0.655], [5.618, 4.595, 3.788], [11.786, 10.12, 9.104], [5.016, 2.177, 10.205], [6.795, 5.276, 0.569], [9.317, 11.815, 10.691], [3.261, 1.13, 3.974], [7.976, 10.742, 1.608], [7.601, 9.799, 8.195], [10.358, 0.154, 6.839], [1.857, 7.81, 9.392], [5.158, 8.131, 7.165], [0.554, 2.835, 2.842], [9.226, 3.627, 2.983], [10.309, 1.885, 1.096], [10.066, 4.209, 7.457], [9.42, 1.945, 8.795]]}}, "structure_relaxed_by_dft": {"cubic_cell_side_angstrom": 12.001, "positions_angstrom": {"Ba": [[10.051, 5.637, 4.677], [3.418, 7.785, 1.623]], "Hf": [[10.171, 2.258, 6.793], [10.58, 1.995, 3.105]], "La": [[2.215, 11.528, 2.662], [1.899, 11.062, 7.311], [0.761, 2.027, 0.535], [1.232, 9.614, 10.912], [4.95, 3.889, 11.862], [6.657, 6.372, 2.672], [5.267, 10.276, 8.653], [7.421, 3.93, 7.855], [4.482, 5.411, 5.631], [8.055, 11.482, 6.503], [1.397, 1.987, 5.172], [6.462, 0.273, 2.352], [11.048, 10.896, 4.78], [3.706, 3.029, 8.472], [11.126, 0.481, 9.244], [9.337, 9.537, 9.922], [1.595, 5.811, 10.921], [1.212, 7.941, 4.572], [0.753, 4.577, 7.076], [6.313, 9.517, 0.184], [7.825, 6.324, 10.626], [3.861, 0.31, 11.399], [11.802, 7.832, 8.051], [7.34, 1.162, 10.147], [10.514, 3.983, 9.831], [8.197, 9.226, 3.534], [4.772, 9.125, 4.869], [7.541, 7.624, 7.004], [1.393, 4.934, 2.501], [8.614, 3.616, 0.703], [4.21, 6.922, 8.933], [7.491, 3.283, 4.503], [10.186, 11.281, 1.122], [4.917, 0.852, 5.91], [10.672, 7.55, 1.183], [4.068, 3.007, 2.931]], "O": [[1.6, 11.646, 0.242], [5.116, 8.337, 10.532], [10.505, 9.541, 2.797], [7.988, 3.783, 10.253], [2.895, 1.38, 7.012], [4.0, 10.683, 6.543], [6.277, 0.316, 7.898], [11.966, 2.225, 10.417], [2.987, 10.997, 9.533], [1.172, 7.603, 0.31], [11.816, 0.267, 2.736], [6.678, 7.753, 4.777], [0.584, 9.282, 6.315], [5.816, 8.446, 2.213], [5.988, 11.342, 10.719], [0.131, 2.269, 7.486], [5.307, 3.266, 6.848], [3.277, 2.227, 0.772], [4.566, 11.254, 1.376], [8.852, 7.019, 2.729], [9.798, 5.512, 11.655], [6.433, 10.951, 4.641], [9.121, 9.521, 5.617], [0.662, 4.374, 0.39], [8.175, 2.065, 6.298], [3.718, 4.907, 10.221], [0.181, 5.458, 9.061], [10.991, 9.494, 11.814], [11.961, 6.631, 3.039], [3.527, 5.185, 1.453], [3.374, 7.06, 4.446], [2.682, 4.017, 4.569], [8.272, 8.358, 11.604], [2.609, 9.49, 3.415], [1.142, 11.759, 5.162], [9.325, 0.577, 3.793], [9.461, 7.487, 8.751], [5.888, 1.824, 3.937], [10.973, 2.83, 5.008], [3.016, 5.107, 7.465], [6.524, 6.009, 8.62], [0.077, 6.464, 6.103], [7.617, 5.214, 5.924], [6.765, 2.072, 0.697], [5.622, 4.576, 3.747], [11.763, 10.096, 9.105], [5.016, 2.188, 10.166], [6.788, 5.282, 0.567], [9.314, 11.798, 10.674], [3.266, 1.12, 3.968], [7.964, 10.716, 1.605], [7.58, 9.768, 8.196], [10.353, 0.152, 6.826], [1.845, 7.808, 9.379], [5.134, 8.102, 7.136], [0.55, 2.821, 2.839], [9.225, 3.627, 2.968], [10.283, 1.881, 1.07], [10.028, 4.204, 7.43], [9.404, 1.941, 8.787]]}}, "run_times": ["melt and quench on the learned potential PET-MAD-S 1.6 (with VASP's single points, to correct its pressure), 6 runs (100 atoms): 4,330 to 23,404 s each on 4 vCPUs (AMD EPYC, Intel Xeon).", "r²SCAN+rVV10 relaxation in VASP, 6 runs (100 atoms): 646 to 5,078 s each on 16 vCPUs (AMD EPYC, Intel Xeon).", "r²SCAN response to a field in VASP, 4 runs (100 atoms): 3,561 to 5,313 s each on 16 vCPUs (AMD EPYC, Intel Xeon).", "r²SCAN+rVV10 force constants in VASP, 4 runs (100 atoms): 1,838 to 2,742 s each on 16 vCPUs (AMD EPYC, Intel Xeon).", "r²SCAN+rVV10 elastic constants in VASP, 6 runs (100 atoms): 2,102 to 5,603 s each on 16 vCPUs (AMD EPYC, Intel Xeon).", "HSE06 levels in VASP, 4 runs (100 atoms): 402 to 588 s each on 16 vCPUs (AMD EPYC).", "r²SCAN optical spectrum in VASP, 4 runs (100 atoms): 1,530 to 2,342 s each on 16 vCPUs (AMD EPYC, Intel Xeon).", "r²SCAN response to a field in VASP (again, by damped steps, as the Born charges had missed their sum rule) (100 atoms): 6,937 s on 16 vCPUs (AMD EPYC)."]}